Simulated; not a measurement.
{"formula": "ScMg2Ag3", "space_group": "P4/mmm", "property": "optical response and colour of a metal", "method": {"name": "r²SCAN", "program": "dft", "known_error": "In our tests on 21 metals, its reflectance near 633 nm missed the measured one by 4 percentage points in the median, but by 19 to 28 in copper, TiN and AuAl₂, and in an earlier test by 38 in VN."}, "notes": ["The spectrum is that of independent particles, without local fields or spin–orbit coupling. The free electrons' damping isn't calculated, but taken as 0.1 eV. The transitions between bands are smeared by 0.1 eV, and their lifetimes, which would smooth peaks and dips, are left out.", "A reflectance is a flat surface's at normal incidence, and the colour is that of its mirror reflection in daylight. They and ε are means over polarisations. The film is free-standing and has that mean ε, and the sunlight is AM1.5G. The sphere is far smaller than the wavelength, and a value for a range is a mean over photon energy. The dip is the lowest clear local minimum from 390 to 750 nm, and its place is only rough.", "r²SCAN puts the filled d bands of Ag too high, so any transitions from them begin too low, in a true metal by some tenths of an eV.", "The lowest plasmon is taken as the first energy at which ε₁ rises through zero with an ε₂ under 2, or under 5 if that zero is sharp. The strongest peak of energy loss can lie far higher. Over 8 eV ε₁ often grazes zero, so the plasmon can be many eV wide, and another zero could have counted. Its energy hasn't been tested against measurement."], "values": {"unscreened_plasma_energy_of_free_electrons_eV": 6.02, "polarisation_of_plasmon_and_onset": "none, as they are those of the mean ε", "lowest_plasmon_eV": 9.8, "interband_onset_eV": null, "reflectance_percent": {"450 nm": 51, "550 nm": 63, "633 nm": 66, "650 nm": 67}, "permittivity_at_633_nm": {"ε1": -8.4, "ε2": 12}, "dip_in_reflectance": {"wavelength_nm": 400, "reflectance_percent": 50}, "interband_ε2": {"0.5 eV": 97, "0.75 eV": 41, "1 eV": 20, "1.25 eV": 13, "1.5 eV": 11, "2 eV": 11, "3 eV": 9.7, "5 eV": 3.4}, "plasmonic_quality_−ε1/ε2_at_633_nm": 0.73, "colour_CIELAB": {"L*": 82, "a*": 2, "b*": 9, "C*": 10}, "sunlight_absorbed_by_an_opaque_piece_percent": 28, "daylight_through_a_10_nm_film_percent": 36, "width_of_hyperbolic_range_eV": 0.0, "absorption_of_a_small_sphere_in_water_um2_per_um3": {"400 to 700 nm": 25, "700 to 1350 nm": 4.3}, "mean_interband_ε2_from_800_to_2500_nm": 29}, "structure": {"cell": {"a": 3.323, "c": 10.162}, "sites": [["Sc", "1a", 0, 0, 0], ["Mg", "2g", 0, 0, 0.3362], ["Ag", "1d", 0.5, 0.5, 0.5], ["Ag", "2h", 0.5, 0.5, 0.1745]], "relaxed_in": "r²SCAN", "starting_structure": "a calculated one from the Alexandria database"}, "ground_state": {"method": "r²SCAN", "program": "dft", "energy_above_hull_meV_per_atom": 19, "magnetic_order": "none"}, "notes_on_the_results": {"notes": ["With the transitions between bands, the lowest plasmon lies at 9.80 eV, where the mean ε₁ rises through zero and ε₂, with the free electrons' part, is 1.1.", "The mean ε₂ of the transitions between bands is already over 1 at 0.3 eV, the lowest energy that is looked at, so no onset is given. A clear window, in which it stays under 1 just above the plasmon, is looked for only where the plasmon lies under 5 eV.", "At 633 nm, by axis, ε is −7.4 + 15i across c and −10 + 5.4i along c. Depending on the polarisation, it reflects 61% across c and 77% along c, a contrast of 17 points by the unrounded values.", "Between 0.5 and 5 eV, a small sphere of it in water absorbs with its most prominent peak at 4.62 eV, where its cross-section for each volume is 135 μm² per μm³ and ε is −2.6 + 3.2i. The sphere's plasmon needs ε₁ near −3.5 and a small ε₂.", "From 2.57 eV to 2.95 eV, ε₁ is negative for one polarisation and positive for another. But to count as hyperbolic it has to be larger in size than ε₂ in both, and no such range is 0.05 eV wide. Within that stretch it comes nearest at 2.76 eV, where ε is −5.8 + 9.3i across c and 1.1 + 8.9i along c."]}, "run_times": {"this_property": ["r²SCAN single point with independent-particle optics (6 atoms, 486 k-points, 85 bands, k·p interpolation between the k-points): 47 s on 4 vCPUs (AMD EPYC)."]}}